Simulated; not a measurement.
{"formula": "BaSr2TeO6", "space_group": "R-3", "property": "refractive index and optical absorption", "method": {"name": "r²SCAN by independent particles, moved to HSE06's gap, without excitons, local fields, phonons or spin–orbit coupling", "program": "dft", "known_error": "In our tests on 54 crystals with direct gaps over 1.2 eV, it missed the refractive index measured below the gap by 3% on average, while Abbe numbers were about a quarter too high, and absorption near the edge was often only half the measured."}, "notes": ["If p, d or f levels of Te form a band edge, spin–orbit coupling mixes them, which can brighten a weak or forbidden transition, though not one that parity forbids.", "The remaining notes are on the crystal's structure and ground state.", "The gap in r²SCAN is typically 20 to 30% too narrow, by our tests."], "values": {"refractive_index_at_long_wavelengths": 1.82, "electronic_permittivity": 3.31, "refractive_index_at_589_nm": 1.85, "refractive_index_at_589_nm_by_polarisation": {"across c": 1.85, "along c": 1.83}, "birefringence_at_long_wavelengths": 0.019, "birefringence_at_589_nm": 0.02, "abbe_number": 46, "onset_of_direct_absorption_at_1_per_μm_eV": 5.68, "onset_above_band_gap_eV": 0.7, "onset_of_direct_absorption_at_10_per_μm_eV": 6.17, "direct_absorption_at_589_nm_per_μm": 0, "efficiency_of_an_ideal_solar_cell_0.5_μm_thick_by_direct_absorption_percent": 0.0}, "structure": {"cell": {"a": 6.234, "c": 14.43}, "sites": [["Ba", "3a", 0, 0, 0], ["Sr", "6c", 0, 0, 0.2692], ["Te", "3b", 0, 0, 0.5], ["O", "18f", 0.0247, 0.2636, 0.5789]], "relaxed_in": "r²SCAN", "starting_structure": "a calculated one from the Open Quantum Materials Database"}, "ground_state": {"method": "r²SCAN", "program": "dft", "energy_above_hull_meV_per_atom": 97, "magnetic_order": "none"}, "notes_on_the_results": {"notes": ["Every transition is moved up by 1.08 eV, which makes the least direct gap 5.39 eV, as in HSE06. The band gap in HSE06 is 4.99 eV, and without phonons nothing is absorbed between the two.", "The transition across r²SCAN's least direct gap, at Γ, is forbidden or nearly so: its Kane energy 2|p|²/m is under 0.01 eV. The first transition at that point whose mean Kane energy is 1 eV or more lies 0.38 eV higher.", "The polarisations' onsets lie close together: their spread, from where one reaches 1 per μm to where all do, is 0.04 eV.", "Up to 12 eV, the mean ε₂, smoothed by 0.1 eV, has peaks of 2.2 at 6.7 eV, 4.0 at 8.4 eV and 6.3 at 10.0 eV.", "The onsets share the error of HSE06's gap. In our tests on crystals other than halides to which it gave 4 to 6 eV, HSE06 missed 14 measured band gaps by 0.4 eV on average, nearly always too narrow, and 28 edges of absorption by as much, either way."]}, "run_times": {"this_property": ["HSE06 single point with band energies (10 atoms, 3×3×3 k-mesh, bands at 5 k-points): 13 s on 16 vCPUs (Intel Xeon).", "r²SCAN single point with independent-particle optics (10 atoms, 5×5×5 k-mesh, 90 bands, k·p interpolation between the k-points): 59 s on 4 vCPUs (Intel Xeon).", "r²SCAN single point with independent-particle optics (10 atoms, 5×5×5 k-mesh, 1 k-point for the optics, 34 empty bands): 20 s on 4 vCPUs (Intel Xeon).", "Together these used 8.7 vCPU-minutes."]}}